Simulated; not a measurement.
{"material": "amorphous SiO₂/largely crystalline HfO₂ with an oxide layer of 50% Dy and 50% Zr, at 3.6×10¹⁴ cations/cm²", "family": "thinner and thicker dipole layers between amorphous silica and largely crystalline hafnia", "design": {"dopant": "Dy", "codopant": "Zr", "share": 50, "cations": 4}, "added_cations_1e14_per_cm2": {"Dy": 1.81, "Zr": 1.81}, "method": "Learned potentials made this structure. NEP89 quenched the two films, and PET-MAD relaxed them, and then, with every mass set to 25 u, melted the middle of the stack at 5000 K, held it at 3200 K for 4.5 ps, cooled it to 1400 K in 9 ps and then to 100 K, and relaxed it. r²SCAN in our DFT code at 500 eV (PAW, Γ point, dipole correction) then relaxed it for up to 12 steps, towards 0.12 eV/Å. Atoms tagged 0 stayed where the potentials put them, and those tagged 2 moved as one body. The undoped stacks' and crystalline oxides' values were calculated beforehand in our DFT code, with the same PAW files. A threshold shift is the vacuum step of a blank, which is the same stack with a layer of HfO₂, less this stack's. The learned potential is poor for open 4f shells, so it melted Y in place of Dy, and only the DFT relaxation tells the two apart. There Dy is trivalent, with its 4f electrons held in the core, so their levels are left out of the gap. The blank's layer has as many cations as this one. What HSE06 adds to the blank is taken from a blank with eight. No cell was tested for whether bonds still join the silica to the hafnia.", "check_against_measurements": "At this dose the method failed its check. With La, Al and Y, mean shifts from the blank were 0.165 V off, where predicting no shift gives 0.166, though the three came out in the measured order. From the stack with no layer, which wasn't the check's zero, they were 0.05 V off. The measured values were interpolated or scaled from other doses, and the other elements and quantities are unchecked at this one. Measured with Dy alone, in other stacks: about −0.25 V from a 1 nm cap, of which an unknown share reached the interface (Van Elshocht et al., Journal of Vacuum Science and Technology B 27, 209, 2009). No measured shift was compared for Zr.", "limits": "There is no silicon channel, gate metal or fixed charge, and the layer was put at the interface by hand. The potentials have no explicit long-range electrostatics. PET-MAD's energies favour large dipoles more than r²SCAN's do, so it probably exaggerates differences between layers. The slab's free faces can set its gap. The melt's height is fixed by an assumed volume for each oxide, which the added thickness mostly repeats.", "note": "This is one small glass. Its step scatters from glass to glass by 0.6 to 1.2 V, depending on the layer, so only the mean of many is a prediction. A state's shares are as our DFT code divides it among the atoms, and another division would give other shares.", "caution": "Some of these results are doubtful; see the notes after them.", "zero_of_the_shifts": "The blank only adds HfO₂ to HfO₂, which should shift nothing, yet its vacuum step lies 0.21 ± 0.05 V from that of the stack with no layer, for an unknown cause. So the zero of these shifts is unsure by about that much, and those from the blank were mostly more negative than the measured ones. This layer's mean shift is negative from the blank and positive from the stack with no layer, so the calculation doesn't show which way it moves a threshold.", "threshold_shift_of_all_cells_V": {"mean": -0.064, "standard_error": 0.065, "cells": 128, "mean_from_the_stack_with_no_layer": 0.15}, "r2SCAN": {"vacuum_step_hafnia_less_silica_eV": -1.302, "slab_gap_eV": 3.897, "highest_filled_state_shares": {"Si": 0.01, "O": 0.96, "Hf": 0.03, "Dy": 0.0, "Zr": 0.0}, "lowest_empty_state_shares": {"Si": 0.0, "O": 0.47, "Hf": 0.53, "Dy": 0.0, "Zr": 0.0}, "threshold_shift_V": -0.032, "largest_force_left_eV_per_angstrom": 0.092, "dopants": {"Dy": {"effective_coordination_number": 6.03, "oxygen_bond_angstrom": 2.296, "share_of_its_oxygens_on_Si": 0.09, "share_of_its_oxygens_on_Hf": 1.0}, "Zr": {"effective_coordination_number": 4.45, "oxygen_bond_angstrom": 2.036, "share_of_its_oxygens_on_Si": 0.56, "share_of_its_oxygens_on_Hf": 0.67}}, "Si_O_Si_bridges": 39, "oxygens_on_one_Si": 18, "O_O_bonds": 0}, "structure_from_the_learned_potentials": {"cell_angstrom": [10.5, 10.5, 28.0], "elements": "Si O O Si Si O O O O Si O O O Si O Si O Si O O O O Si O Si Si Si Si O O Si O O O Si Si Si Si O O O O Si O O O Si O O O O O O O O Si O O O O O O O O O Si O Si O Si O Si O O O Hf O O Hf O Hf Hf Hf O O Hf Hf O Hf O O O Hf O Hf O O O O O Hf Hf O O Hf O Hf O O O O O O Hf Hf O O Hf O O O O O Hf O Hf O O O Hf O Hf O O O Hf Hf O O Hf O O O O Dy O O O Zr Zr O Dy O O O", "tags": "01111010111010101101110001110011001101001000010100111111110111100010000121221121212121122221121111212221221111211112212212112222221221121211212111111111111", "positions_angstrom": [[6.169, 8.598, 8.471], [10.225, 0.562, 14.306], [10.132, 3.218, 9.682], [9.524, 10.048, 11.011], [4.037, 1.675, 14.148], [3.147, 6.063, 6.712], [10.067, 3.556, 12.225], [7.966, 6.501, 5.968], [5.37, 8.133, 9.831], [8.187, 6.157, 12.118], [10.299, 8.489, 13.814], [3.481, 0.656, 8.132], [5.908, 5.267, 14.356], [1.668, 5.991, 7.402], [5.141, 9.192, 12.307], [1.436, 3.488, 6.103], [0.342, 10.295, 11.913], [3.28, 3.683, 10.469], [7.749, 8.847, 8.662], [9.28, 6.3, 15.976], [5.112, 0.91, 10.164], [0.694, 4.325, 17.434], [9.06, 3.06, 6.448], [9.16, 4.525, 7.093], [2.323, 1.757, 8.319], [0.468, 3.877, 10.936], [5.951, 6.667, 13.507], [2.255, 6.341, 10.399], [2.502, 4.258, 5.09], [5.231, 5.897, 5.312], [8.75, 7.782, 9.437], [7.539, 1.529, 14.444], [0.892, 1.212, 8.841], [1.892, 6.64, 8.882], [4.66, 7.986, 11.288], [0.523, 9.925, 13.502], [6.396, 6.218, 6.456], [8.1, 6.067, 17.067], [6.425, 4.864, 7.393], [9.197, 1.808, 7.482], [2.662, 1.994, 14.889], [5.918, 7.503, 7.311], [6.14, 3.351, 6.816], [2.119, 2.193, 6.767], [5.834, 2.175, 7.886], [3.124, 2.961, 9.043], [3.899, 4.96, 5.739], [3.015, 7.639, 11.1], [10.445, 3.09, 5.508], [4.702, 3.563, 6.067], [7.49, 7.198, 13.288], [4.665, 3.29, 11.169], [0.898, 5.496, 10.872], [1.931, 3.2, 11.224], [5.196, 6.642, 12.087], [5.03, 1.768, 11.504], [6.485, 1.771, 12.222], [9.108, 0.754, 9.988], [7.493, 2.953, 5.934], [0.821, 4.55, 14.319], [8.157, 6.88, 10.676], [9.87, 8.728, 10.11], [7.346, 4.788, 12.17], [9.209, 6.753, 8.3], [0.376, 6.528, 6.481], [5.028, 0.92, 8.55], [8.197, 9.863, 11.935], [9.854, 1.72, 8.964], [5.696, 10.062, 8.05], [9.309, 6.097, 6.851], [1.32, 4.409, 7.463], [9.906, 4.501, 13.549], [7.288, 10.109, 21.093], [3.919, 9.287, 16.755], [2.034, 2.373, 22.858], [5.538, 3.745, 21.383], [3.357, 4.217, 16.517], [9.686, 9.49, 16.489], [3.79, 6.328, 22.486], [2.959, 6.98, 15.571], [2.038, 3.743, 21.385], [5.425, 0.369, 16.838], [9.037, 8.995, 21.386], [8.729, 1.701, 17.796], [5.54, 5.183, 22.909], [8.943, 0.892, 15.766], [4.472, 5.795, 15.826], [7.286, 7.583, 20.901], [0.29, 6.33, 22.486], [0.285, 7.582, 20.901], [9.038, 7.624, 22.859], [2.471, 5.866, 19.113], [3.665, 4.44, 18.546], [5.539, 10.433, 22.908], [1.526, 3.436, 15.716], [2.171, 3.085, 19.214], [8.606, 6.564, 18.543], [9.107, 3.808, 19.267], [2.035, 7.623, 22.861], [6.254, 2.137, 16.967], [2.037, 8.994, 21.387], [7.289, 6.33, 22.485], [3.782, 7.582, 20.902], [5.047, 2.911, 14.283], [0.288, 1.08, 22.483], [0.288, 10.107, 21.095], [10.479, 2.642, 18.307], [5.21, 7.597, 14.604], [4.162, 1.104, 18.186], [5.458, 8.696, 19.261], [0.284, 2.331, 20.899], [1.041, 7.764, 17.851], [7.634, 9.576, 14.793], [8.937, 8.085, 15.102], [7.283, 8.359, 18.568], [9.038, 10.433, 22.909], [3.781, 2.331, 20.9], [6.909, 3.383, 13.634], [0.289, 4.859, 21.096], [2.038, 10.432, 22.91], [1.023, 0.881, 18.345], [5.535, 2.374, 22.854], [0.063, 2.196, 16.242], [7.237, 3.091, 18.368], [2.041, 5.182, 22.91], [3.788, 1.08, 22.484], [9.035, 2.374, 22.855], [3.788, 4.858, 21.095], [5.535, 7.624, 22.857], [9.038, 3.745, 21.383], [7.407, 4.624, 17.12], [7.288, 1.081, 22.482], [3.787, 10.107, 21.096], [7.13, 7.361, 16.729], [3.443, 5.258, 10.351], [5.537, 8.995, 21.384], [2.784, 1.03, 19.402], [7.283, 2.334, 20.898], [5.458, 3.743, 19.251], [0.239, 9.467, 18.252], [9.039, 5.183, 22.909], [9.069, 9.129, 19.269], [7.289, 4.86, 21.093], [4.825, 0.301, 14.784], [0.276, 6.006, 18.843], [4.74, 6.088, 17.719], [3.919, 1.246, 12.567], [2.067, 9.703, 13.954], [6.782, 10.352, 13.187], [3.541, 8.804, 14.9], [9.599, 5.97, 12.886], [3.442, 7.814, 18.489], [8.682, 3.923, 14.415], [2.179, 9.49, 19.346], [7.028, 9.987, 17.444]]}, "structure_after_r2SCAN": {"cell_angstrom": [10.5, 10.5, 28.0], "elements": "Si O O Si Si O O O O Si O O O Si O Si O Si O O O O Si O Si Si Si Si O O Si O O O Si Si Si Si O O O O Si O O O Si O O O O O O O O Si O O O O O O O O O Si O Si O Si O Si O O O Hf O O Hf O Hf Hf Hf O O Hf Hf O Hf O O O Hf O Hf O O O O O Hf Hf O O Hf O Hf O O O O O O Hf Hf O O Hf O O O O O Hf O Hf O O O Hf O Hf O O O Hf Hf O O Hf O O O O Dy O O O Zr Zr O Dy O O O", "tags": "01111010111010101101110001110011001101001000010100111111110111100010000121221121212121122221121111212221221111211112212212112222221221121211212111111111111", "positions_angstrom": [[6.169, 8.598, 8.471], [10.034, 0.442, 14.307], [10.106, 3.226, 9.645], [9.441, 10.026, 11.01], [3.871, 1.552, 14.154], [3.147, 6.063, 6.712], [9.962, 3.517, 12.165], [7.966, 6.501, 5.968], [5.345, 8.113, 9.814], [8.059, 6.081, 12.107], [10.102, 8.392, 13.798], [3.481, 0.656, 8.132], [5.75, 5.154, 14.321], [1.668, 5.991, 7.402], [5.082, 9.145, 12.278], [1.436, 3.488, 6.103], [0.244, 10.252, 11.934], [3.214, 3.669, 10.504], [7.749, 8.847, 8.662], [8.998, 6.143, 15.968], [5.073, 0.914, 10.16], [0.406, 4.145, 17.432], [9.06, 3.06, 6.448], [9.16, 4.525, 7.093], [2.323, 1.757, 8.319], [0.405, 3.882, 10.921], [5.799, 6.564, 13.492], [2.201, 6.333, 10.406], [2.502, 4.258, 5.09], [5.231, 5.897, 5.312], [8.711, 7.748, 9.45], [7.326, 1.425, 14.486], [0.892, 1.212, 8.841], [1.892, 6.64, 8.882], [4.608, 7.953, 11.259], [0.349, 9.822, 13.508], [6.396, 6.218, 6.456], [7.782, 5.891, 17.011], [6.425, 4.864, 7.393], [9.197, 1.808, 7.482], [2.463, 1.868, 14.839], [5.918, 7.503, 7.311], [6.14, 3.351, 6.816], [2.119, 2.193, 6.767], [5.834, 2.175, 7.886], [3.102, 2.957, 9.071], [3.899, 4.96, 5.739], [2.958, 7.636, 11.095], [10.445, 3.09, 5.508], [4.702, 3.563, 6.067], [7.344, 7.101, 13.293], [4.569, 3.257, 11.251], [0.834, 5.503, 10.875], [1.855, 3.199, 11.243], [5.106, 6.59, 12.044], [4.929, 1.721, 11.52], [6.382, 1.721, 12.236], [9.102, 0.743, 9.978], [7.493, 2.953, 5.934], [0.672, 4.41, 14.311], [8.088, 6.829, 10.671], [9.813, 8.687, 10.15], [7.219, 4.709, 12.158], [9.209, 6.753, 8.3], [0.376, 6.528, 6.481], [5.028, 0.92, 8.55], [8.094, 9.852, 11.91], [9.854, 1.72, 8.964], [5.696, 10.062, 8.05], [9.309, 6.097, 6.851], [1.32, 4.409, 7.463], [9.767, 4.4, 13.52], [6.923, 9.872, 21.09], [3.64, 9.073, 16.751], [1.669, 2.136, 22.856], [5.173, 3.508, 21.38], [3.087, 4.037, 16.511], [9.453, 9.33, 16.508], [3.425, 6.091, 22.483], [2.76, 6.768, 15.502], [1.673, 3.506, 21.383], [5.102, 0.168, 16.867], [8.672, 8.758, 21.383], [8.399, 1.586, 17.702], [5.176, 4.946, 22.906], [8.733, 0.721, 15.762], [4.255, 5.582, 15.808], [6.922, 7.346, 20.899], [-0.075, 6.093, 22.483], [-0.08, 7.345, 20.898], [8.673, 7.387, 22.856], [2.136, 5.678, 19.1], [3.329, 4.258, 18.541], [5.175, 10.196, 22.906], [1.291, 3.256, 15.712], [1.826, 2.886, 19.211], [8.248, 6.34, 18.512], [8.77, 3.612, 19.258], [1.67, 7.386, 22.858], [5.859, 1.95, 17.025], [1.672, 8.757, 21.384], [6.925, 6.092, 22.482], [3.418, 7.345, 20.9], [4.875, 2.798, 14.31], [-0.077, 0.843, 22.481], [-0.077, 9.87, 21.092], [10.169, 2.468, 18.295], [5.013, 7.464, 14.574], [3.742, 0.888, 18.149], [5.096, 8.482, 19.256], [-0.081, 2.094, 20.896], [0.697, 7.555, 17.861], [7.489, 9.464, 14.79], [8.757, 7.945, 15.084], [6.917, 8.133, 18.552], [8.673, 10.196, 22.906], [3.416, 2.094, 20.897], [6.75, 3.3, 13.637], [-0.075, 4.622, 21.093], [1.674, 10.195, 22.907], [0.626, 0.67, 18.439], [5.17, 2.138, 22.852], [-0.121, 1.98, 16.271], [6.899, 2.947, 18.33], [1.676, 4.944, 22.908], [3.423, 0.844, 22.481], [8.67, 2.138, 22.852], [3.423, 4.621, 21.093], [5.171, 7.387, 22.854], [8.673, 3.508, 21.38], [7.062, 4.448, 17.027], [6.924, 0.844, 22.479], [3.422, 9.87, 21.093], [6.796, 7.167, 16.687], [3.38, 5.241, 10.382], [5.172, 8.758, 21.382], [2.426, 0.812, 19.417], [6.918, 2.097, 20.896], [5.119, 3.554, 19.25], [-0.102, 9.249, 18.317], [8.674, 4.946, 22.906], [8.698, 8.889, 19.272], [6.924, 4.623, 21.09], [4.608, 0.162, 14.803], [-0.07, 5.794, 18.837], [4.429, 5.889, 17.713], [3.824, 1.144, 12.556], [1.882, 9.558, 13.963], [6.668, 10.286, 13.187], [3.333, 8.617, 14.886], [9.457, 5.889, 12.908], [3.098, 7.603, 18.474], [8.555, 3.783, 14.374], [1.836, 9.267, 19.347], [6.708, 9.776, 17.46]]}, "notes_on_the_results": {"known_limit": "Where our DFT code holds a lanthanide's 4f shell in the core, it uses pslibrary's PAW files with an added f projector. That projector was set by agreement with VASP, so a repeat in VASP isn't wholly independent. "}, "run_times": ["melt and quench of 2 cells with the learned potential PET-MAD, 64 runs (155 atoms): 1,913 to 5,503 s each on 4 vCPUs (AMD EPYC, Intel Xeon).", "r²SCAN relaxation in our DFT code, 128 runs (155 atoms): 96 to 713 s each on 16 vCPUs (AMD EPYC, Intel Xeon).", "HSE06 single point in our DFT code, 4 runs (155 atoms): 552 to 812 s each on 16 vCPUs (AMD EPYC)."]}